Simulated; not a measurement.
{"step": "Ir(MeCp)(chd)* + O* → Ir(cyclo[CH2CHCHCHCHCH])(MeCp)* + OH*", "abbreviations": {"MeCp": "methylcyclopentadienyl, C6H7", "chd": "1,3-cyclohexadiene, C6H8"}, "face": "Ir(111)", "about": "Part of a network of reactions for the thermal atomic layer deposition of Ir on itself. The slab was cut from the crystal at rev-vdW-DF2's lattice (a = 3.859 Å), and is 11.1 Å thick, with its lowest 67% of atoms held. In rev-vdW-DF2's tests of this slab with Cl, CO and an adatom, a finer k-mesh than the energies' moved an energy of adsorption by up to 0.02 eV (1.0%), a wider cell (where the site was the same) by 0.05 eV (2.3%), and more held layers by 0.06 eV (2.9%), where the percentages are of those energies' mean size.", "method": "Plane-wave PAW DFT in our DFT code. rev-vdW-DF2 made the structures and vibrations, from starts that learned potentials proposed, and r²SCAN+rVV10, optB88-vdW and RPBE are single points on those structures. optB88-vdW is close kin to rev-vdW-DF2, so their agreement shows little, and RPBE has no dispersion, so it binds large fragments too weakly. A star marks what is adsorbed. Each fragment is alone in its cell on a clean face, where a film that grows is crowded and rough. Energies are electronic, with no zero-point energy unless they say so. The slab is Ir150, with its lowest 100 atoms held, in a cell of 1.61 nm² by 32.5 Å, with a dipole correction. Its k-mesh is 2×2 shifted for structures and 3×3 shifted for energies, which are extrapolated from a Gaussian smearing of 0.2 eV. Each energy had a search for lower electronic states. rev-vdW-DF2's also tested for a magnet, and the other methods have spin only where it found one. Wavenumbers are with the slab held still, so by the reduced mass the stretch of a bond to one of its atoms is too low, by up to about half where that atom is much the lighter. Reactants and products are each at their lowest found, and apart, from runs that aren't among those timed here. For a metal complex that any cycle doses, a whole silane, H2, O2, O3 and N2O, that is only among the forms in which it lands from the gas. Atoms count as bonded within 1.22 times the sum of their covalent radii plus 0.1 Å, and hollows of different stacking aren't told apart.", "search": "The learned potential PET-MAD began 18 scans and 40 guesses with the bonds half made, and refined the lowest, which it also tried at 24 other places. Another learned potential climbed from 32 copies of the lowest tops. DFT tried 4 of the lowest paths, and a lower one may exist. Moves between sites and conformers are taken to be faster than the step. One calculator jumped between all these structures, which is the likely cause of any warning on its trajectory's energy.", "known_errors": ["Against 15 barriers of small molecules on Ru, Rh, Ir and NiAl, derived from measurements (three are those of functionals that match molecular beams, one of them RPBE), the mean absolute error was 0.41 eV (46% of the mean size) in rev-vdW-DF2, 0.50 (55%) in r²SCAN+rVV10, 0.35 (39%) in optB88-vdW and 0.16 (18%) in RPBE. On average rev-vdW-DF2 put the 7 from the gas 0.56 eV (77%) too low, the 5 splittings on the surface 0.29 eV (31%) too low and the 3 recombinations 0.28 eV (22%) too high. In rev-vdW-DF2, 29 differences between them of over 0.2 eV (0.87 on average) were 58% off, and 86% had the right sign. So rev-vdW-DF2 missed our pass mark (0.2 eV and 25%, with differences under 50% off and 85% right in sign). RPBE met it. Trends between faces are barely tested. No measured case had a halogen, a precursor or a large ligand, or was on Mo or a silicide.", "In all 26 whole reactions that were checked against tabulated enthalpies (of metal halides, carbonyls and RuO₄), all four methods put the way from the gaseous precursor to the film too far uphill, by a mean 1.6 to 1.9 eV a molecule (47% to 57% of the mean size). Their spread doesn't show this error, and how it's shared among the steps is unknown.", "A random 162 steps were searched again on PET-MAD alone, about three times as hard and from another seed. In rev-vdW-DF2 its top was over 0.1 eV lower (about 14% of a typical barrier) in 24, and that much higher in 11. Only 10 of the lower ones were converged saddles that lead to the products, and those were at most 0.5 eV lower.", "As a test of the program alone, VASP made r²SCAN+rVV10 single points on the same structures for 1099 steps of smaller fragments without spin. Its barriers differed from our DFT code's by a mean 0.004 eV (0.6% of their mean size), and by at most 0.03."], "outcome": "The top is a saddle that was converged on DFT's forces, with a negative curvature along its mode. DFT relaxations from its two sides gave the structures before and after it. Those could stop at 0.05 eV/Å, so either may be a shelf and no true minimum.", "top_above_the_reactants_eV": {"rev-vdW-DF2": 1.29, "r²SCAN+rVV10": 1.52, "optB88-vdW": 1.27, "RPBE": 0.84, "range": "0.68 eV, 55% of their mean size (0.25 eV without RPBE)"}, "reaction_energy_eV": {"rev-vdW-DF2": -2.57, "r²SCAN+rVV10": -2.87, "optB88-vdW": -2.35, "RPBE": -1.0, "range": "1.87 eV, 85% of their mean size (0.52 eV without RPBE)", "signs": "agree"}, "rates": {"about": "By transition-state theory, at kT/h over the highest in free energy of the top and the two sides, with no tunnelling, diffusion or count of equivalent paths. Where two fragments meet, a constant is per site, and is to be multiplied by both coverages. The adsorbate's atoms vibrate harmonically on a rigid slab, with imaginary modes and those under 50 cm⁻¹ raised to that, which understates the entropy of what is loosely bound.", "°C": [200, 300, 400], "forward": {"rev-vdW-DF2_zero_point_change_to_the_top_eV": -0.11, "rev-vdW-DF2_prefactor_over_the_top_at_300_°C_per_s": "5.1e+13", "log10_rate_constant_per_s": {"rev-vdW-DF2": [1.0, 3.3, 4.9], "r²SCAN+rVV10": [-1.4, 1.3, 3.2], "optB88-vdW": [1.2, 3.5, 5.1], "RPBE": [5.8, 7.2, 8.3], "range": [7.2, 5.9, 5.1], "range_without_RPBE": [2.6, 2.2, 1.9]}}, "backward": {"rev-vdW-DF2_zero_point_change_to_the_top_eV": -0.07, "rev-vdW-DF2_prefactor_over_the_top_at_300_°C_per_s": "3.4e+15", "log10_rate_constant_per_s": {"rev-vdW-DF2": [-24.9, -17.8, -12.8], "r²SCAN+rVV10": [-30.5, -22.4, -16.7], "optB88-vdW": [-22.3, -15.6, -10.9], "RPBE": [-3.4, 0.0, 2.4], "range": [27.1, 22.4, 19.1], "range_without_RPBE": [8.2, 6.8, 5.8]}}}, "in_rev-vdW-DF2": {"apart": {"Ir(MeCp)(chd)*": "C to 1 Ir", "O*": "O to 3 Ir", "Ir(cyclo[CH2CHCHCHCHCH])(MeCp)*": "Ir to 4 Ir; C to 1 Ir (×7)", "OH*": "O to 2 Ir"}, "along_the_path": {"before": {"eV_against_the_top_on_the_structures_mesh": -0.99, "parting_C24–H26_Å": 1.1, "forming_H26–O29_Å": 2.45, "bonded": "O to 3 Ir"}, "top": {"eV_against_the_top_on_the_structures_mesh": 0.0, "parting_C24–H26_Å": 1.43, "forming_H26–O29_Å": 1.17, "bonded": "O to 3 Ir"}, "after": {"eV_against_the_top_on_the_structures_mesh": -1.0, "parting_C24–H26_Å": 4.99, "forming_H26–O29_Å": 0.98, "bonded": "O to 2 Ir"}}, "at_the_top": {"bonds_to_the_slab_Å": {"O29–Ir(s)": [2.12, 2.13, 2.33]}, "own_bonds_Å": {"Ir1–C6": 2.26, "C2–C6": 1.49, "Ir1–C7": 2.21, "C6–C7": 1.44, "Ir1–C9": 2.21, "C7–C9": 1.44, "Ir1–C11": 2.19, "C9–C11": 1.43, "Ir1–C13": 2.21, "C6–C13": 1.44, "C11–C13": 1.44, "Ir1–C15": 2.16, "Ir1–C17": 2.15, "C15–C17": 1.43, "Ir1–C19": 2.19, "C17–C19": 1.44, "C19–C21": 1.52, "C21–C24": 1.52, "Ir1–C27": 2.18, "C15–C27": 1.44, "C24–C27": 1.44, "H26–O29": 1.17}, "bader_charge_e": -0.09, "bader_charges_e": {"Ir1": 0.55, "C2": 0.04, "C6": -0.04, "C7": -0.1, "C9": -0.1, "C11": -0.1, "C13": -0.1, "C15": -0.09, "C17": -0.09, "C19": -0.09, "C21": 0.07, "C24": -0.11, "C27": -0.11, "O29": -0.88}, "work_function_eV": {"clean": 5.75, "with_it": 4.0}, "d_band_centre_of_the_bonded_atoms_when_clean_eV": -2.13, "largest_move_of_a_slab_atom_Å": 0.06, "wavenumbers_cm-1": "1128i 21 25 40 43 57 61 86 114 135 157 181 226 243 288 305 337 349 364 376 384 402 475 494 558 567 575 585 609 616 792 811 819 822 849 858 871 881 893 904 907 911 943 961 989 994 1006 1011 1014 1028 1043 1057 1089 1101 1110 1147 1193 1209 1216 1267 1278 1321 1352 1352 1362 1369 1385 1403 1421 1423 1433 1447 1457 2799 2895 2929 2980 2982 2996 3014 3058 3073 3092 3096 3135 3146 3157", "structure_Å": "Ir1 0.00 0.00 4.83; C2 3.06 -1.09 3.91; H3 2.86 -0.93 2.84; H4 3.59 -0.21 4.31; H5 3.74 -1.96 3.99; C6 1.80 -1.36 4.66; C7 0.63 -2.01 4.15; H8 0.50 -2.35 3.13; C9 -0.34 -2.15 5.22; H10 -1.31 -2.62 5.14; C11 0.22 -1.53 6.39; H12 -0.25 -1.46 7.36; C13 1.53 -1.04 6.04; H14 2.22 -0.54 6.72; C15 0.21 1.76 3.60; H16 1.10 1.95 3.01; C17 0.09 2.14 4.98; H18 0.92 2.62 5.50; C19 -1.12 1.71 5.63; H20 -1.16 1.82 6.72; C21 -2.43 1.80 4.87; H22 -2.72 2.85 4.69; H23 -3.24 1.34 5.44; C24 -2.22 1.04 3.56; H25 -2.84 0.15 3.38; H26 -2.86 1.77 2.50; C27 -0.87 0.96 3.09; H28 -0.68 0.38 2.16; O29 -3.33 2.17 1.51; Ir(s) -2.07 3.06 0.04; Ir(s) -4.88 3.07 0.02; Ir(s) -3.47 0.66 0.03"}}, "notes": ["Ir(MeCp)(chd)* is taken as it lands from the gas, with no full bond from its Ir to the slab. A form with one may be much lower, and may be the one in which it lands on another face.", "Whatever has over nine atoms other than H is in a wider cell than the rest. Each energy is taken against its own cell's clean slab."], "doubts": ["Some of these results are doubtful; see the notes after them."], "notes_on_the_results": {"doubts": ["Ir(cyclo[CH2CHCHCHCHCH])(MeCp)* has a ring that lies on the slab, and holds its Ir by only one carbon, so it's well on the way to splitting."]}, "run_times": ["a search for a fragment's poses with the learned potential PET-MAD (178 atoms): 1,003 s on 16 vCPUs (AMD EPYC).", "a search for a step's saddles with the learned potential PET-MAD (179 atoms): 2,981 s on 16 vCPUs (AMD EPYC).", "rev-vdW-DF2 search for a saddle and its ends in our DFT code, with the learned potential PET-MAD choosing the steps, 2 runs (179 atoms): 3,423 to 12,870 s each on 16 vCPUs (AMD EPYC).", "rev-vdW-DF2 relaxation of a slab in our DFT code (150 atoms): 177 s on 16 vCPUs (AMD EPYC).", "a run of our DFT code that needed more memory, 2 runs (150 to 179 atoms): 257 to 361 s each on 16 vCPUs (AMD EPYC).", "rev-vdW-DF2 single point on a slab in our DFT code, with a search for lower electronic states, 2 runs (150 to 179 atoms): 979 to 1,279 s each on 32 vCPUs (AMD EPYC).", "r²SCAN+rVV10 single point on a slab in our DFT code, with a search for lower electronic states, 2 runs (150 to 179 atoms): 796 to 1,149 s each on 16 vCPUs (AMD EPYC).", "optB88-vdW single point on a slab in our DFT code, with a search for lower electronic states, 2 runs (150 to 179 atoms): 234 to 411 s each on 16 vCPUs (AMD EPYC).", "RPBE single point on a slab in our DFT code, with a search for lower electronic states, 2 runs (150 to 179 atoms): 158 to 258 s each on 16 vCPUs (AMD EPYC).", "rev-vdW-DF2 single point on a slab in our DFT code, with a search for lower electronic states (150 atoms): 92 s on 16 vCPUs (AMD EPYC).", "searches for saddles and their ends with a learned potential, and not DFT (179 atoms): 29 s on one shared H100.", "rev-vdW-DF2 force constants of an adsorbate by finite differences in our DFT code, 5 runs (179 atoms): 2,449 to 3,561 s each on 16 vCPUs (AMD EPYC)."]}